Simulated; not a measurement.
{"formula": "YNi3", "space_group": "R-3m", "property": "magnetic ground state among collinear orders", "method": {"name": "r²SCAN", "program": "dft", "known_error": "On metals of V to Ni other than oxides and halides in our tests, it told rightly whether a magnet has a net moment or is an antiferromagnet in 82 of 96, made strong magnets' net moments 14% too large on average, and gave moments to 13 of 22 that have no magnetic order. Its competing phases and elements may have used one too. Put on one zero, their energies agreed within 0.13 meV per atom in nine of ten, but about one magnetic run in fifty ended in another state."}, "notes": ["The moments are spins alone, and a site's is that within a sphere whose radius is about 0.4 of its atom's shortest bond.", "A label such as Y1 counts that element's sites, in the structure's order.", "Moments that are too large can reverse the polarisation's sign, as they do in iron.", "In our tests r²SCAN made most magnetic metals' net moments too large, a few by over half. A weak moment can be several times too large, and even a large one may not be real."], "caution": "Some of these results are doubtful; see the notes after them.", "structure": {"cell": {"a": 4.931, "c": 24.136}, "sites": [["Y", "3a", 0, 0, 0], ["Y", "6c", 0, 0, 0.1387], ["Ni", "3b", 0, 0, 0.5], ["Ni", "6c", 0, 0, 0.3332], ["Ni", "18h", 0.1662, 0.8338, 0.2522]], "relaxed_in": "r²SCAN", "starting_structure": "a measured one from the Crystallography Open Database"}, "values": {"magnetic_order": "ferromagnetic", "kind_of_order_is_decided_in_this_method": true, "net_moment_μB_per_formula_unit": 0.66, "magnetisation_T": 0.14, "site_moments_μB": {"Y1": -0.06, "Y2": -0.05, "Ni1": 0.13, "Ni2": 0.38, "Ni3": 0.29}, "spin_polarisation_at_fermi_level_percent": -36, "list_of_orders": [{"order": "parallel spins", "energy_meV_per_magnetic_atom": 0}, {"order": "spins opposed in all of the Ni3–Ni3 pairs at 4.37 Å", "energy_meV_per_magnetic_atom": 4.4}, {"order": "no moments", "energy_meV_per_magnetic_atom": 11.4}]}, "measured": ["The measured magnetic order is ferromagnetic, at low temperature (quoted by Kwiecień and Chełkowska, Molecular Physics Reports, 2004).", "A real order can be non-collinear, or repeat over a longer distance than any of the few arrangements that are calculated.", "Measured: saturation moment per atom 0.03 μB (magnetic measurement).", "Measured: saturation moment per atom 0.04 μB."], "ground_state": {"method": "r²SCAN", "program": "dft", "energy_above_hull_meV_per_atom": 0}, "notes_on_the_results": {"notes": ["By their coarse meshes of k-points, the list's energies can be several meV off.", "The polarisation is averaged over about 0.1 eV, and is negative since it favours the minority spin.", "DFT often gives a metal weak moments that the real one lacks, so this one's may not be real.", "This is the lowest state found from 33 collinear starts. The list's distances and energies, per magnetic atom, are from rougher runs with fewer k-points, on the structure relaxed from parallel spins. With the full k-points, and relaxed only where that promised a gain, the best other state lies 4.2 meV per magnetic atom higher. The atoms that count as magnetic here are 8/9 of the Ni."]}}